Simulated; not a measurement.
{"formula": "Na2CaNpBr8", "space_group": "P2/m", "property": "magnetic ground state among collinear orders", "method": {"name": "r²SCAN+rVV10", "program": "dft", "known_error": "On compounds of Ce, Yb and the actinides in our tests, it told rightly whether a magnet has a net moment or is an antiferromagnet in 29 of 41, and gave moments to 30 of 43 that have no magnetic order."}, "notes": ["The moments are spins alone, and a site's is that within a sphere whose radius is about 0.4 of its atom's shortest bond.", "A label such as Br2 counts that element's sites, in the structure's order.", "The values with spin–orbit coupling rest on a further run, with no atom moved and the spins started along c. All the others leave it out. A small change in an actinide's spin doesn't show that the coupling matters little.", "A partly filled 5f shell has several states in r²SCAN, and a calculation can end in one that is up to 0.1 eV per atom above the lowest, with another gap and another ranking of the magnetic orders.", "The moments on neptunium are the spins alone, without the orbital moment, which opposes the spin and is usually as large or larger. The real moments on neptunium, and their order, may be quite different, or they may vanish.", "r²SCAN puts the filled 5f levels of neptunium too high and the empty ones too low, so the real gap may be much wider than r²SCAN's, as it was by 1.5 to 2 eV in our tests of three dioxides."], "caution": "Some of these results are doubtful; see the notes after them.", "structure": {"cell": {"a": 6.474, "b": 8.546, "c": 6.967, "beta": 92.57}, "sites": [["Na", "2i", 0, 0.2382, 0], ["Ca", "1g", 0.5, 0, 0.5], ["Np", "1h", 0.5, 0.5, 0.5], ["Br", "2m", 0.2459, 0, 0.1693], ["Br", "2n", 0.2549, 0.5, 0.1668], ["Br", "4o", 0.2603, 0.2649, 0.6532]], "relaxed_in": "r²SCAN+rVV10", "starting_structure": "a calculated one from the Alexandria database"}, "values": {"magnetic_order": "ferromagnetic", "kind_of_order_is_decided_in_this_method": false, "net_moment_μB_per_formula_unit": 3.0, "magnetisation_T": 0.091, "site_moments_μB": {"Np": 2.96, "Br2": -0.03}, "with_spin_orbit": {"sizes_of_spin_moments_μB": {"Np": 2.82}, "net_spin_moment_μB_per_formula_unit": 2.88}, "without_it_on_the_same_k_points": {"sizes_of_spin_moments_μB": {"Np": 2.96}, "net_spin_moment_μB_per_formula_unit": 3.0}, "list_of_orders": [{"order": "spins opposed in all of the Np–Np pairs at 6.47 Å, none at 6.97 Å and none at 8.55 Å", "energy_meV_per_magnetic_atom": -0.4}, {"order": "spins opposed in none of the Np–Np pairs at 6.47 Å, none at 6.97 Å and all at 8.55 Å", "energy_meV_per_magnetic_atom": -0.2}, {"order": "spins opposed in none of the Np–Np pairs at 6.47 Å, all at 6.97 Å and none at 8.55 Å", "energy_meV_per_magnetic_atom": -0.2}, {"order": "spins opposed in all of the Np–Np pairs at 6.47 Å, none at 6.97 Å and all at 8.55 Å", "energy_meV_per_magnetic_atom": -0.2}, {"order": "parallel spins", "energy_meV_per_magnetic_atom": 0}]}, "ground_state": {"method": "r²SCAN+rVV10", "program": "dft", "energy_above_hull_meV_per_atom": 44}, "notes_on_the_results": {"notes": ["By their coarse meshes of k-points, the list's energies can be several meV off.", "The lowest orders that were compared lie within 1 meV per magnetic atom of each other, so in this method the crystal would order only below about 10 K, if at all, unless other pairs of spins couple more strongly.", "The magnetic order is undecided, since the lowest states are too close to rank with confidence. One of them has opposed spins and no net moment, and the values are for another.", "No state is clearly lower than this one, of those found from nine collinear starts. The list's distances and energies, per Np, are from rougher runs with fewer k-points, on the structure relaxed from parallel spins. With the full k-points, and relaxed only where that promised a gain, the best other state lies 0.2 meV per Np lower. That is so slight that parallel spins are shown by convention. The gap depends on the order: in r²SCAN+rVV10 and on the same k-points, another state, with opposed spins and no net moment, has a gap that is 0.06 eV wider. The list leaves out further states, from −0.2 up."]}}